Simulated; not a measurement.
{"formula": "P2Te2O9", "space_group": "Cc", "property": "point defect", "of": {"defect": "Al on Te's site", "site_is_one_of": [["Te", "4a", 0.0252, 0.4697, 0.0574], ["Te", "4a", 0.256, 0.2104, 0.2947]]}, "method": {"name": "r²SCAN supercell at one k-point, searched from several starting structures in PBEsol, corrected for its size, and set against HSE06's band edges", "program": "VASP 6.6.1, with our DFT code for the band edges and the permittivity, and pydefect 0.10.1 for the correction", "known_error": "Twenty-four acceptors' levels were 0.26 eV from measured ones on average, and mostly too deep; formation energies were 0.5 eV off for Schottky and Frenkel pairs, nearly all in halides, and a like calculation of neutral oxygen vacancies was 0.8 eV off."}, "notes": ["Charges from −1 to −3 were calculated, in a supercell of 78 atoms whose images lie 10.6 Å apart. There, at one mean-value k-point, away from Γ, VASP relaxed eleven defect structures with PBEsol, and then, with r²SCAN, the best at each charge that the defect held. A relaxation stops, often at its first step in the second functional, once it is predicted to gain under 4 meV more in the first or 8 meV in the second, and that gain is counted. One that runs out of steps may have up to 50 meV left. The size correction (after Kumagai and Oba) uses a static permittivity of 12.9 to 19.0 by axis.", "The band edges are HSE06's, by our DFT code, 5.1 eV apart. Aligned by the mean electrostatic potential, HSE06's valence-band top lies 0.60 eV below r²SCAN's, and its conduction-band bottom 0.32 eV above r²SCAN's, whose gap is 4.15 eV with the supercell's settings. These values leave out spin–orbit coupling, which narrows the ground state's gap by 0.14 eV. Unless it is said below, a deep level stays put while those edges move, so its depth changes by that edge's shift.", "Only the nearest neighbours are listed, so longer bonds may be left out.", "The remaining notes are on the crystal's structure and ground state.", "The gap in r²SCAN is typically 20 to 30% too narrow, by our tests.", "With spin–orbit coupling a gap in r²SCAN is usually too narrow, so it needn't be nearer the real one than the gap without."], "caution": "Some of these results are doubtful; see the notes after them.", "structure": {"cell": {"a": 5.373, "b": 13.675, "c": 9.606, "beta": 103.4}, "sites": [["P", "4a", 0, 0.0971, 0], ["P", "4a", 0.0588, 0.1832, 0.5913], ["Te", "4a", 0.0252, 0.4697, 0.0574], ["Te", "4a", 0.256, 0.2104, 0.2947], ["O", "4a", 0.0051, 0.2039, 0.9519], ["O", "4a", 0.0103, 0.1909, 0.4268], ["O", "4a", 0.0411, 0.2831, 0.6618], ["O", "4a", 0.0736, 0.0934, 0.1651], ["O", "4a", 0.1932, 0.0352, 0.9415], ["O", "4a", 0.2297, 0.4455, 0.4416], ["O", "4a", 0.3296, 0.1407, 0.6469], ["O", "4a", 0.3566, 0.3842, 0.1314], ["O", "4a", 0.4754, 0.1082, 0.3872]], "relaxed_in": "r²SCAN", "starting_structure": "a measured one from the Crystallography Open Database"}, "values": {"stable_charges": null, "transition_levels": null, "formation_energy_with_fermi_level_at_valence_band_top_eV": null, "formation_energy_with_fermi_level_in_mid_gap_eV": null}, "ground_state": {"method": "r²SCAN", "program": "our DFT code", "energy_above_hull_meV_per_atom": 0, "magnetic_order": "none"}, "notes_on_the_results": {"notes": ["The defect's levels aren't settled, since at a charge of −1 a run didn't finish or didn't settle.", "The study goes on without counting those runs of the defect, so none of the numbers below is settled. As the Fermi level rises through the gap, the defect's charge goes from 0 to −1, then −3. (0/−1) isn't settled: at a charge of 0, its hole might trap itself in so polar a crystal, and no distortion that would trap it was calculated. (−1/−3) lies 4.42 eV above the valence-band top and 0.65 eV below the conduction-band bottom. It takes more than one electron at once, but there the charge −2 lies 0.05 eV higher, so near that a negative U isn't shown. It isn't known whether the defect can turn positive.", "At a charge of −3, it has 5 O at 1.77 to 1.92 Å, where Te had 5 O at 1.92 to 2.13 Å, and lies 0.3 Å off the site, and one O atom has moved 1.0 Å towards the defect's site. At a charge of −1, it has 5 O at 1.75 to 1.90 Å, where Te had 5 O at 1.92 to 2.13 Å, and lies 0.4 Å off the site.", "Formation energy, not settled: 0.57 eV with the Fermi level in mid-gap (2.94 eV or less at the valence-band top and −3.26 eV at the conduction-band bottom), under the conditions of growth that favour the defect most, with chemical potentials, counted from the elements at 0 K, of −7.37 eV for Al and −1.05 eV for Te, in equilibrium with O₂ gas at 1000 K and 1 bar and solid AlPO₄ from the Materials Project. Where the energy is below zero, the defect would form until it had moved the Fermi level.", "At a charge of −3 the defect can capture a hole from the valence-band top, which frees 4.37 eV. Its luminescence isn't settled, since its levels aren't, so these numbers are only for information. The atoms then move, by 9.8 amu^½ Å in mass-weighted distance, and give 1.30 eV to phonons, so the emission peaks at 3.07 eV. Of that relaxation, 0.29 eV is the correction for the cell's size, mostly for the ions' polarisation beyond it. The motion and its forces are only those within the cell. By the forces that set off that motion, the phonons' mean energy is 55 meV, and so the Huang–Rhys factor is 24. That makes the band 0.63 eV wide at half its height in the cold, and 0.71 eV at 300 K. The two states' parabolas cross 1.8 eV up, which is the classical barrier to capture without light. Any error in HSE06's gap passes into these energies. This capture is at the level (−2/−3), 4.37 eV above the valence-band top and 0.70 eV below the conduction-band bottom. That isn't among the levels above, since the state at a charge of −2 misses being stable by 0.05 eV where it comes nearest. In that state, with one unpaired electron and 60% of the atoms' spin on one Te, it has 5 O at 1.75 to 1.89 Å, where Te had 5 O at 1.92 to 2.13 Å, and lies 0.4 Å off the site.", "At a charge of −1 at least one starting structure didn't settle, or rearranged the whole cell, and is left out. It didn't settle on every site, so a lower one may have been missed.", "These further numbers aren't settled. With a calculated band mass of 2.6 free-electron masses, a hydrogen-like model would bind the hole at a charge of 0 by roughly 0.16 eV."]}, "run_times": {"this_property": ["Our DFT code, r²SCAN single point (26 atoms, 30 k-points): 17 s on 4 vCPUs (AMD EPYC).", "Our DFT code, HSE06 single point with band energies (26 atoms, 20 k-points, bands at 2 k-points): 90 s on 16 vCPUs (AMD EPYC).", "Our DFT code, r²SCAN single point with band energies (26 atoms, 75 k-points, bands at 4 k-points): 15 s on 16 vCPUs (AMD EPYC).", "Our DFT code, r²SCAN DFPT Γ-point phonons, permittivity and Born charges with their ground state (26 atoms, 30 k-points, further k-points of its own for the field's response): 74 s on 16 vCPUs (AMD EPYC).", "pydefect, finite-size charge corrections, 24 runs: 2 to 3 s each on 4 vCPUs (AMD EPYC), summing to 51 s.", "Its runs, timed or not, include those on the perfect crystal, and any on an element, but not those behind its hull of competing phases."]}}